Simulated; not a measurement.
{"formula": "CuNiZrTe3", "space_group": "C2/m", "property": "Bader charges", "method": {"name": "r²SCAN, with Bader's analysis of the density", "program": "our DFT code", "known_error": "In our tests on over 100 crystals, our DFT code's and VASP's mean charges of an element differed by 0.01 e in the median, and by about 0.3 e at most, in perchlorates, where our DFT code's match a calculation with all the electrons."}, "notes": ["Sites are numbered by element in the order of the structure's list, and are given only where an element's atoms differ by 0.05 e or more.", "A Bader charge is not an oxidation state: in a salt it's usually smaller, and in an alloy it also counts how the atoms share the space.", "Our own script averages the atoms' charges, and gives any maximum of the density on a bond between two like atoms of a non-metal or metalloid to those atoms.", "Electrons between the atoms, as in an electride, count as an atom's unless the density has a maximum there.", "The values leave out spin–orbit coupling.", "The remaining notes are on the crystal's structure and ground state.", "r²SCAN can give a metal moments that are too large, or that the real one lacks, and can choose the wrong order."], "caution": "The crystal's structure or ground state is in some doubt; see the notes after the results.", "values": {"mean_charges_e": {"Cu": 0.1, "Ni": 0.03, "Zr": 1.7, "Te": -0.61}, "charges_of_unlike_sites_e": {"Te1": -0.69, "Te2": -0.7, "Te3": -0.44}, "mean_basin_volumes_Å3": {"Cu": 15.2, "Ni": 14.6, "Zr": 15.0, "Te": 34.7}}, "structure": {"cell": {"a": 20.423, "b": 4.044, "c": 7.334, "beta": 100.68}, "sites": [["Cu", "4i", 0.0514, 0, 0.1472], ["Ni", "4i", 0.2795, 0, 0.5911], ["Zr", "4i", 0.3505, 0, 0.9568], ["Te", "4i", 0.0755, 0, 0.8147], ["Te", "4i", 0.2528, 0, 0.2311], ["Te", "4i", 0.4074, 0, 0.6406]], "relaxed_in": "r²SCAN", "starting_structure": "a calculated one, made by putting other elements into a structure from the Materials Project or the Crystallography Open Database and relaxing it with the learned potential PET-OMat"}, "ground_state": {"method": "r²SCAN", "program": "our DFT code", "energy_above_hull_meV_per_atom": 40, "magnetic_order": "antiferromagnetic"}, "notes_on_the_results": {"notes": ["The remaining notes are on the crystal's structure and ground state.", "In its magnetic order, a distortion strains the crystal by up to 0.5% and shifts atoms by up to 0.06 Å, which is averaged out in the structure that is given."]}, "run_times": {"this_property": ["Our DFT code, r²SCAN single point with Bader charges (24 atoms, 168 k-points, spin-polarised): 4.4 min on 16 vCPUs (AMD EPYC)."]}}